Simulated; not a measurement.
{"material": "amorphous Sn₄₅In₃₂Ga₂₃ oxide", "nominal_atomic_percent": {"Ga": 8.44, "In": 11.74, "O": 63.3, "Sn": 16.51}, "how_its_cells_were_made": "The learned potential PET-MAD-S 1.6 cooled 6 melts of about 99 atoms (starting temperature 3600 to 4300 K) at 79 to 240 K/ps, with its pressure corrected to DFT's, to 45% of their starting temperature, and then to 300 K in a few ps. VASP, in r²SCAN+rVV10 without spin, then relaxed each glass's atoms and volume at 0 K. Springs kept the hot anions from pairing. So fast a quench leaves more disorder than a real glass has, and the composition may really crystallise or unmix.", "cell": "Number 5 of 6. One cell's values scatter about the glass's.", "atoms_in_the_cell": {"Ga": 9, "In": 11, "O": 62, "Sn": 16}, "structure": {"method": "A learned potential's quench, last relaxed in r²SCAN+rVV10 by our DFT code.", "cubic_cell_side_angstrom": 10.687, "positions_angstrom": {"Ga": [[7.89, 8.65, 1.27], [3.17, 5.71, 6.26], [6.11, 0.91, 4.87], [8.01, 10.39, 7.21], [8.18, 2.86, 5.89], [8.13, 5.6, 3.79], [2.22, 0.92, 0.03], [8.48, 8.63, 4.45], [5.04, 2.91, 0.52]], "In": [[9.93, 0.1, 1.98], [5.1, 3.94, 4.38], [5.13, 2.75, 7.68], [1.99, 7.81, 8.34], [10.33, 3.94, 1.23], [7.93, 1.43, 9.98], [5.53, 7.62, 3.3], [2.37, 6.0, 3.11], [6.78, 5.47, 6.62], [4.29, 7.21, 0.15], [0.19, 1.75, 4.53]], "O": [[0.71, 0.83, 9.7], [2.01, 3.0, 8.04], [4.72, 2.08, 5.47], [2.58, 8.35, 10.34], [6.97, 2.94, 4.32], [1.68, 7.97, 2.62], [6.17, 3.96, 1.57], [1.55, 0.55, 1.77], [3.96, 0.26, 10.57], [5.56, 8.77, 9.85], [6.53, 0.7, 3.1], [4.42, 3.53, 9.59], [4.31, 1.93, 2.0], [0.69, 9.47, 8.07], [0.73, 7.51, 6.41], [6.67, 8.39, 4.84], [5.95, 6.14, 10.15], [8.56, 4.56, 10.35], [3.67, 9.01, 7.67], [9.25, 0.86, 8.38], [6.12, 8.97, 1.64], [7.08, 3.54, 7.25], [2.4, 9.5, 5.27], [6.38, 5.64, 4.54], [10.61, 4.87, 7.44], [0.27, 10.24, 4.0], [8.22, 7.36, 10.68], [4.85, 10.26, 5.29], [0.66, 3.14, 2.94], [0.54, 5.79, 1.85], [3.41, 4.17, 3.24], [2.7, 5.86, 8.04], [2.67, 5.77, 0.15], [2.37, 1.34, 4.16], [8.56, 4.4, 2.39], [1.17, 0.79, 6.45], [6.4, 1.56, 0.72], [8.78, 9.18, 2.76], [9.97, 2.46, 6.26], [8.84, 4.65, 5.3], [0.1, 9.15, 0.67], [2.33, 2.78, 0.45], [9.33, 6.95, 4.48], [5.76, 7.03, 7.47], [0.37, 4.17, 9.94], [7.37, 6.77, 2.4], [0.19, 7.12, 9.56], [8.55, 10.28, 0.27], [9.14, 1.46, 3.42], [4.2, 6.65, 2.17], [9.1, 2.14, 0.91], [9.17, 9.55, 5.91], [8.49, 9.07, 8.54], [4.59, 4.52, 6.41], [7.52, 1.05, 6.04], [3.81, 1.04, 7.77], [6.27, 1.2, 8.77], [6.31, 9.6, 7.43], [3.98, 9.67, 2.76], [3.98, 7.09, 5.21], [8.24, 6.33, 7.98], [1.69, 5.36, 5.06]], "Sn": [[3.23, 0.64, 5.89], [7.63, 2.44, 2.44], [9.75, 5.53, 9.06], [5.21, 0.08, 1.67], [4.88, 10.33, 8.79], [10.09, 9.74, 9.57], [10.51, 5.84, 5.76], [7.29, 5.53, 0.83], [2.49, 2.54, 2.51], [5.06, 8.47, 6.24], [0.37, 1.93, 7.94], [1.12, 7.36, 0.7], [7.03, 7.67, 8.97], [0.5, 9.47, 6.04], [2.11, 9.81, 3.24], [2.41, 4.29, 9.53]]}}, "density": {"method": "The volume that VASP's r²SCAN+rVV10 gave after the learned potential's quench.", "known_error": "It was 4% from the measured density (root mean square) in 45 oxide glasses and dense films.", "g_per_cm3": 6.51}, "thermal_conductivity": {"method": "Calculated by the harmonic theory of Allen and Feldman, in r²SCAN+rVV10 without spin, by our plane-wave PAW DFT code. That relaxed the cell's atoms again at its volume, to 0.003 eV/Å, and found its force constants by perturbation theory, at 500 eV and Γ. They were interpolated to 4×4×4 wavevectors, with the long-ranged forces of the Born charges. A mode's diffusivity sums its couplings to the others by the heat flux, and we gave that sum's delta function a Gaussian's standard deviation of 1.1 meV, which is four spacings of the lower half of the modes. The modes have Bose–Einstein statistics, and the structure is frozen at every temperature. Anharmonicity, the long free paths of sound waves, any electrons' heat and a film's interfaces are left out.", "known_error": "It usually reads low, and it failed its check on films. For about 55 bulk oxide glasses at room temperature, it gave a median 0.8 of the measured value, and 0.65 to 1.1 for eight in ten. About a quarter of those were measured as diffusivities, which we multiplied by our own heat capacities. For 19 oxide and nitride films the median was 0.8 too, but that range was 0.5 to 1.6, and it predicted the changes between one laboratory's films no better than assuming none. In–Zn and In–Ga–Zn oxides read 0.45 to 0.75, and no oxide of Hf or Zr could be checked. Other temperatures are nearly unchecked, and the cold values can be much lower still, as Si₃N₄'s was at 100 K.", "at_300_k_w_per_m_k": 0.832, "along_x_y_and_z_at_300_k_w_per_m_k": [0.837, 0.784, 0.875], "by_temperature_w_per_m_k": {"100 K": 0.446, "150 K": 0.597, "200 K": 0.704, "250 K": 0.779, "300 K": 0.832, "400 K": 0.898, "500 K": 0.934, "600 K": 0.955}}, "dielectric_response": {"method": "Perturbation theory in r²SCAN+rVV10 by our DFT code, on a shifted 2×2×2 mesh, with the ions' part from the harmonic modes at Γ. One soft mode can dominate that part in a cell.", "known_error": "These weren't themselves checked against measurements. In 356 oxide cells both constants were a median 2% above those of a method in VASP, whose static constant erred by about 25% against measured oxides. That one was 1.6 to 1.8 times too high for five of nine films with much La or Zr, and only 0.4 to 0.6 of the four highest measured constants, those of Nb₂O₅, SrTa₂O₆, LaLuO₃ and a bismuth borate.", "electronic_dielectric_constant": 4.26, "static_dielectric_constant": 15.9, "mean_born_charges_e": {"Ga": 3.05, "In": 3.34, "O": -2.09, "Sn": 4.07}}, "notes_on_the_results": {"remarks": ["1 of the 6 melts showed Bragg peaks at first, and ended amorphous only when cooled again, faster."]}, "run_times": ["r²SCAN+rVV10 relaxation, perturbation theory with a field and Allen–Feldman sums in our DFT code (98 atoms): 609 s on 16 vCPUs (AMD EPYC)."]}